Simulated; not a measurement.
{"formula": "Ni6RhGe", "space_group": "C2/m", "property": "orbital make-up of the electronic states", "method": {"name": "r²SCAN, with Löwdin's projections of the states", "program": "our DFT code", "known_error": "In our tests on 61 crystals, our DFT code and VASP agreed within 0.05 eV on a centre and 1 point on a share nine times in ten, but another choice of orbitals often changes a share by 10 to 60% of itself, and typically moves a centre by 0.1 eV, or by 0.3 for an early metal's d and 0.7 for a metal's p."}, "notes": ["Our DFT code projects the states on free atoms' orbitals, made orthogonal by Löwdin's method, and our own script averages over energy, so counts and shares are approximate.", "A shell's centre is the mean energy of the middle 80% of its filled states, over all its element's atoms, and its marks are the means around their 10% and 90% points. Its count includes its share of the bonds, so a formally empty shell has one too.", "Energies are from the Fermi level, and states are counted down to −12 eV, or −17 for Ge 4s and Ge 4p. A shell may have gaps between its marks, so its centre is a mean and needn't be a level. Weight in a distant band can pull a mark far out, and the centre too.", "Densities of states are of both spins, and are converged to about 5%, except beside narrow peaks and in dips. Those at the Fermi level are averaged over about 0.1 eV, so beside a steep edge they take in its tail.", "The rest of the states lies in shells that aren't named, such as most elements' outer s, or in no orbital, as between the atoms. Most metals' empty p shells aren't projected on, so their neighbours' counts and shares take in part of that weight.", "The remaining notes are on the crystal's structure and ground state.", "r²SCAN can give a metal moments that are too large, or that the real one lacks, and can choose the wrong order."], "caution": "The crystal's structure or ground state is in some doubt; see the notes after the results.", "structure": {"cell": {"a": 7.983, "b": 3.569, "c": 7.059, "beta": 116.29}, "sites": [["Ni", "4i", 0.2477, 0, 0.8707], ["Ni", "4i", 0.2491, 0, 0.3771], ["Ni", "4i", 0.498, 0, 0.2522], ["Rh", "2a", 0, 0, 0], ["Ge", "2c", 0, 0, 0.5]], "relaxed_in": "r²SCAN", "starting_structure": "a calculated one from the Alexandria database"}, "values": {"filled_shells": {"Ni 3d": {"electrons_per_atom": 8.8, "centre_eV": -2.13, "lower_mark_eV": -4.2, "upper_mark_eV": -0.6}, "Rh 4d": {"electrons_per_atom": 8.3, "centre_eV": -3.19, "lower_mark_eV": -5.2, "upper_mark_eV": -0.6}, "Ge 4s": {"electrons_per_atom": 1.5, "centre_eV": -10.12, "lower_mark_eV": -11.7, "upper_mark_eV": -4.6}, "Ge 4p": {"electrons_per_atom": 3.2, "centre_eV": -4.96, "lower_mark_eV": -7.1, "upper_mark_eV": -1.9}}, "states_at_the_fermi_level_per_eV_per_atom": 1.05, "mean_states_per_eV_per_atom_in_ranges_from_the_fermi_level": {"−1.5 to 0 eV": 1.75, "−0.3 to 0 eV": 1.14, "0 to 0.3 eV": 0.98, "0 to 1.5 eV": 0.6}, "shares_at_the_fermi_level_percent": {"Ni 3d": 81, "Rh 4d": 10, "Ge 4p": 3, "Ge 4s": 1, "the rest": 5}, "states_at_the_fermi_level_per_eV_per_atom_of_its_element": {"Ni 3d": 1.13, "Rh 4d": 0.87, "Ge 4s": 0.057, "Ge 4p": 0.25}}, "ground_state": {"method": "r²SCAN", "program": "our DFT code", "energy_above_hull_meV_per_atom": 81, "magnetic_order": "ferromagnetic"}, "notes_on_the_results": {"notes": ["Within 1.5 eV of the Fermi level the density of states, per eV and atom and averaged over about 0.1 eV, is highest (2.66) at −0.95 eV. Within 1.5 eV of the Fermi level it is lowest (0.32) at the upper end of that range.", "The remaining notes are on the crystal's structure and ground state.", "The ground state leaves out spin–orbit coupling, which is strong on Rh, and can change or remove the moments, and with them the order and any gap."]}, "run_times": {"this_property": ["Our DFT code, r²SCAN single point with density of states (8 atoms, 11×11×11 k-mesh, 21×21×21 k-mesh for the density of states, spin-polarised): 3.1 min on 16 vCPUs (AMD EPYC)."]}}